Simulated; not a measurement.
{"material": "P6/mmm MgB₂(0001) on I4/mcm TiSb₂(112)", "family": "joints between two conductors", "design": {"substrate": "TiSb2", "film": "MgB2", "fit": 1}, "method": "One abrupt interface between two stoichiometric slabs in vacuum, at 0 K, with the film strained to the substrate. Indices are on the axes of each space group's standard setting. Each crystal was relaxed beforehand in r²SCAN+rVV10 in VASP. The learned potential PET-MAD ranked its faces and endings, and with D3 chose the arrangement, and but for magnetic metals and some other magnets set the film's thinning and inner displacements and each slab's far face, which DFT holds as they are. r²SCAN+rVV10 in our DFT code (PAW, 480 eV, dipole correction) relaxed up to 6 Å on each side of the interface, and the same atoms of each slab alone, for up to three pairs of endings. The values are those of the pair with the highest work of separation less the cost of its two cuts, which is the potential's less what the bare slabs gain in DFT.", "check_against_measurements": {"summary": "The works were compared with published values for 30 pairs. The 6 pairs of solid elements, whose values rest on estimated surface energies, were 0.27 J/m² off (root mean square), but the 24 of a metal on a carbide, nitride or boride, mostly measured as liquid drops and then raised by 28% (the median by which the solid metals' calculated surface energies exceed their liquids' measured surface tensions), were 1.3 J/m² too high on average, and their differences hardly beat predicting none (1.15 against 1.26 J/m²). The work functions of 41 faces, nearly all of elements, were 0.31 eV off, and 0.11 eV too low on average. Works between other compounds, and the distance, are unchecked. About a fifth of the library was added after this comparison: most of its magnets, ordered alloys and semimetals, every crystal of over 24 atoms, and those with Pr, Nd or a noble gas.", "properties": {"work of separation": {"bar": "missed, with an error in a change of 1.18 J/m², against a bar of 0.45 and 1.44 for predicting no change", "least_change_taken_as_resolved": "1.45 J/m²"}, "contact potential": {"bar": "missed, with an error in a change of 0.41 eV, against a bar of 0.30 and 0.82 for predicting no change", "least_change_taken_as_resolved": "0.45 eV"}}}, "warnings": ["Nothing tests how far the two crystals would react in time, or whether this interface could be grown. Other faces, endings or oxygen contents can give very different values."], "caution": "Some of these results are doubtful; see the notes after them.", "substrate": {"formula": "TiSb2", "space_group": "I4/mcm", "lattice_lengths_A": [6.677, 6.677, 5.785], "face": "(112)", "cells_in_the_ending": 1, "outer_planes_before_relaxing": "Sb, Ti₂Sb₂ at 0.7 Å, Sb at 1.5 Å, Sb at 2.5 Å", "on_the_relaxed_bare_face": "each element's outermost atom lies at a depth of 0.0 Å for Sb and 0.9 Å for Ti", "bare_work_function_eV": 4.54}, "film": {"formula": "MgB2", "space_group": "P6/mmm", "lattice_lengths_A": [3.068, 3.068, 3.491], "face": "(0001)", "cells_in_the_ending": 1, "outer_planes_before_relaxing": "B₂, Mg at 1.7 Å", "on_the_relaxed_bare_face": "each element's outermost atom lies at a depth of 0.0 Å for B and 2.1 Å for Mg", "note": "The lattice lengths are the unstrained crystal's, and the bare levels the strained film's.", "bare_work_function_eV": 5.68}, "fit": "13 cells of MgB₂(0001) on 2 of TiSb₂(112), with [2-750] along [1-31], in 104.6 Å² and 216 atoms; the film is strained by +0.1% and −1.4% in the plane and +0.2% along its normal", "values": {"work_of_separation_J_per_m2": 2.23, "shortest_distance_across_A": 2.18, "contact_potential_eV": 1.14}, "standard_errors": {}, "definitions": {"work_of_separation_J_per_m2": "The energy to part the interface into two relaxed slabs, with the film still strained.", "shortest_distance_across_A": "The shortest distance between an atom of the substrate and one of the film.", "contact_potential_eV": "The film's work function less the substrate's, on the bare faces that join."}, "search": ["the learned potential PET-MAD, with D3's dispersion, relaxed 64 placings of 6 pairs of endings, and has a work of separation of 2.69 J/m² for this one", "TiSb₂ ends, before relaxing and in one cell of its face, in Sb, Ti₂Sb₂ at 0.7 Å, Sb at 1.5 Å, Sb at 2.5 Å", "MgB₂ ends, before relaxing and in one cell of its face, in B₂, Mg at 1.7 Å"], "other_endings": ["in the same DFT with TiSb₂ ending in Sb, Sb at 1.0 Å, Ti₂Sb₂ at 1.7 Å, Sb at 2.5 Å, which ranks 0.13 J/m² behind: contact potential +1.14 eV and work of separation 2.16 J/m², with a bare work function of 4.54 eV for TiSb₂ and B–Ti nearest across (its joined cell's furthest atom, of Ti, moved 3.57 Å; less sure, for a rearranged joined cell and a rearranged bare slab)", "in the same DFT with TiSb₂ ending in TiSb, Sb at 0.7 Å, Sb at 1.7 Å, Ti₂Sb₂ at 2.5 Å (the cut goes through a plane of Ti₂Sb₂, and leaves it partly filled, with TiSb), which ranks 0.42 J/m² behind: contact potential +1.39 eV and work of separation 1.81 J/m², with a bare work function of 4.28 eV for TiSb₂ and B–Ti nearest across (its joined cell's furthest atom, of Sb, moved 1.79 Å; less sure, for a rearranged joined cell and a rearranged bare slab)"], "bonding": "shortest distance across 2.18 Å (B–Ti, the film's atom first); contacts within 1.17 times their covalent radii and 0.7 Å of both atoms' shortest: B–Ti 20.1 per nm² at 2.18–2.70 Å, B–Sb 11.5 per nm² at 2.32–2.55 Å", "structure": {"cell_A": [[5.537, 9.443, 0.0], [-5.537, 9.443, 0.0], [0.0, 0.0, 38.4]], "symbols": "Sb Ti Ti Sb Sb Sb Sb Ti Ti Sb Sb Sb Sb Ti Ti Sb Sb Sb Sb Ti Ti Sb Sb Sb Sb Ti Ti Sb Sb Sb Sb Ti Ti Sb Sb Sb Sb Ti Ti Sb Sb Sb Sb Ti Ti Sb Sb Sb Sb Ti Ti Sb Sb Sb Sb Ti Ti Sb Sb Sb Mg B B Mg B B Mg B B Mg B B Mg B B Mg B B Mg B B Mg B B Mg B B Mg B B Mg B B Mg B B Mg B B Mg B B Mg B B Mg B B Mg B B Mg B B Mg B B Mg B B Mg B B Mg B B Mg B B Mg B B Mg B B Mg B B Mg B B Mg B B Mg B B Mg B B Mg B B Mg B B Mg B B Mg B B Mg B B Mg B B Mg B B Mg B B Mg B B Mg B B Mg B B Mg B B Mg B B Mg B B Mg B B Mg B B Mg B B Mg B B Mg B B Mg B B Mg B B Mg B B", "substrate_atoms": 60, "positions_from_the_learned_potential_A": [[-2.25, 11.81, 6.71], [-1.24, 14.2, 7.62], [-1.25, 9.41, 7.62], [1.45, 5.62, 7.35], [1.45, 8.54, 7.34], [0.39, 2.36, 8.07], [-1.24, 16.53, 9.19], [-5.28, 9.46, 9.96], [0.25, 4.7, 9.96], [-2.53, 10.36, 9.96], [-2.53, 13.24, 9.95], [1.8, 7.08, 10.66], [0.23, 2.36, 11.66], [1.76, 4.72, 12.42], [-3.78, 9.44, 12.42], [-1.01, 15.09, 12.42], [4.53, 8.52, 12.42], [-2.25, 11.8, 13.16], [1.68, 7.09, 14.15], [-2.25, 9.48, 14.95], [-2.29, 14.17, 14.91], [0.49, 0.87, 14.8], [0.46, 3.78, 14.86], [-0.83, 16.46, 15.72], [-2.37, 11.86, 16.61], [-1.4, 14.65, 18.11], [-0.6, 9.7, 17.99], [1.55, 5.8, 17.32], [1.97, 8.65, 17.33], [0.53, 2.04, 17.84], [3.29, 11.81, 6.71], [-1.24, 4.76, 7.62], [4.29, 9.41, 7.62], [1.45, 15.06, 7.35], [-4.09, 8.54, 7.34], [0.39, 11.8, 8.07], [-1.24, 7.08, 9.19], [0.26, 9.46, 9.96], [0.25, 14.15, 9.96], [3.01, 10.36, 9.96], [3.0, 13.24, 9.95], [-3.74, 7.08, 10.66], [0.23, 11.81, 11.66], [1.76, 14.16, 12.42], [1.76, 9.44, 12.42], [-1.01, 5.65, 12.42], [-1.01, 8.52, 12.42], [3.29, 11.8, 13.15], [-3.84, 7.09, 14.2], [3.31, 9.43, 14.94], [-2.3, 4.73, 14.84], [0.44, 10.37, 14.85], [0.45, 13.28, 14.73], [-0.87, 7.07, 15.64], [3.17, 11.83, 16.4], [-0.91, 4.58, 17.55], [4.81, 8.36, 18.19], [2.03, 15.07, 17.38], [-3.31, 8.45, 17.57], [0.6, 12.23, 17.81], [-2.54, 11.86, 31.69], [-2.11, 10.17, 30.03], [-3.81, 10.65, 30.03], [-2.54, 11.87, 28.29], [-2.11, 10.17, 26.6], [-3.81, 10.65, 26.6], [-2.54, 11.86, 24.85], [-2.11, 10.16, 23.16], [-3.81, 10.65, 23.15], [-2.51, 11.87, 21.48], [-2.14, 10.19, 19.71], [-3.81, 10.67, 19.83], [-0.41, 9.69, 31.69], [0.02, 7.99, 30.03], [-1.68, 8.47, 30.03], [-0.41, 9.69, 28.29], [0.02, 7.99, 26.6], [-1.69, 8.47, 26.6], [-0.41, 9.68, 24.85], [0.02, 7.98, 23.11], [-1.68, 8.47, 23.14], [-0.43, 9.66, 21.44], [-0.03, 7.96, 19.57], [-1.71, 8.47, 19.62], [1.72, 7.51, 31.69], [2.15, 5.81, 30.03], [0.45, 6.29, 30.03], [1.72, 7.51, 28.29], [2.15, 5.81, 26.6], [0.44, 6.29, 26.6], [1.72, 7.5, 24.85], [2.14, 5.82, 23.12], [0.45, 6.3, 23.1], [1.72, 7.5, 21.32], [2.24, 5.79, 19.58], [0.42, 6.27, 19.54], [-3.39, 8.96, 31.69], [-2.96, 7.26, 30.03], [0.87, 17.19, 30.03], [-3.39, 8.96, 28.29], [-2.96, 7.26, 26.6], [0.87, 17.19, 26.6], [-3.39, 8.96, 24.85], [-2.95, 7.26, 23.11], [0.87, 17.19, 23.15], [-3.37, 8.95, 21.47], [-2.96, 7.25, 19.67], [0.89, 17.23, 19.74], [-1.26, 6.78, 31.69], [-0.83, 5.08, 30.03], [-2.54, 5.57, 30.03], [-1.26, 6.78, 28.29], [-0.83, 5.08, 26.6], [-2.54, 5.57, 26.6], [-1.26, 6.78, 24.85], [-0.83, 5.09, 23.12], [-2.53, 5.57, 23.11], [-1.24, 6.77, 21.37], [-0.81, 5.06, 19.7], [-2.51, 5.53, 19.56], [0.87, 4.6, 31.69], [1.3, 2.9, 30.03], [-0.41, 3.39, 30.03], [0.87, 4.6, 28.29], [1.3, 2.9, 26.6], [-0.41, 3.39, 26.6], [0.87, 4.6, 24.85], [1.3, 2.91, 23.14], [-0.41, 3.4, 23.14], [0.88, 4.64, 21.39], [1.35, 2.92, 19.84], [-0.4, 3.39, 19.72], [1.3, 15.5, 31.69], [1.72, 13.8, 30.03], [0.02, 14.28, 30.03], [1.3, 15.5, 28.29], [1.72, 13.8, 26.6], [0.02, 14.28, 26.6], [1.3, 15.49, 24.85], [1.73, 13.8, 23.12], [0.02, 14.29, 23.15], [1.29, 15.51, 21.45], [1.71, 13.79, 19.73], [0.03, 14.29, 19.83], [-2.11, 3.87, 31.69], [3.85, 11.62, 30.03], [2.15, 12.11, 30.03], [-2.11, 3.88, 28.29], [3.85, 11.62, 26.6], [2.15, 12.1, 26.6], [-2.11, 3.87, 24.85], [3.85, 11.62, 23.13], [2.15, 12.1, 23.12], [-2.09, 3.89, 21.41], [3.84, 11.63, 19.65], [2.14, 12.1, 19.7], [0.02, 1.7, 31.69], [-5.09, 9.44, 30.03], [4.28, 9.93, 30.03], [0.02, 1.7, 28.29], [-5.09, 9.44, 26.6], [4.28, 9.93, 26.6], [0.02, 1.69, 24.85], [-5.1, 9.44, 23.15], [4.27, 9.93, 23.15], [-0.0, 1.72, 21.48], [-5.1, 9.47, 19.85], [4.29, 9.96, 19.71], [0.45, 12.59, 31.69], [0.87, 10.9, 30.03], [-0.83, 11.38, 30.03], [0.44, 12.59, 28.29], [0.87, 10.89, 26.6], [-0.83, 11.38, 26.6], [0.44, 12.59, 24.85], [0.87, 10.88, 23.14], [-0.83, 11.38, 23.16], [0.43, 12.57, 21.48], [0.83, 10.87, 19.71], [-0.86, 11.36, 19.77], [2.58, 10.41, 31.69], [3.0, 8.72, 30.03], [1.3, 9.2, 30.03], [2.57, 10.41, 28.29], [3.0, 8.72, 26.6], [1.3, 9.2, 26.6], [2.57, 10.41, 24.85], [2.99, 8.71, 23.11], [1.3, 9.19, 23.11], [2.56, 10.39, 21.4], [3.01, 8.73, 19.54], [1.23, 9.19, 19.55], [4.71, 8.23, 31.69], [-0.41, 15.98, 30.03], [3.43, 7.02, 30.03], [4.7, 8.23, 28.29], [-0.41, 15.98, 26.6], [3.43, 7.02, 26.6], [4.7, 8.23, 24.85], [-0.41, 15.98, 23.17], [3.42, 7.02, 23.14], [4.68, 8.22, 21.48], [-0.36, 16.0, 19.66], [3.49, 7.01, 19.59], [-1.68, 14.77, 31.69], [-1.26, 13.07, 30.03], [-2.96, 13.56, 30.03], [-1.69, 14.77, 28.29], [-1.26, 13.07, 26.6], [-2.96, 13.56, 26.6], [-1.69, 14.77, 24.85], [-1.26, 13.07, 23.17], [-2.96, 13.56, 23.15], [-1.68, 14.79, 21.47], [-1.24, 13.07, 19.78], [-2.91, 13.54, 19.69]], "relaxed_positions_A": [[-2.25, 11.81, 6.71], [-1.24, 14.2, 7.62], [-1.25, 9.41, 7.62], [1.45, 5.62, 7.35], [1.45, 8.54, 7.34], [0.39, 2.36, 8.07], [-1.24, 16.53, 9.19], [-5.28, 9.46, 9.96], [0.25, 4.7, 9.96], [-2.53, 10.36, 9.96], [-2.53, 13.24, 9.95], [1.8, 7.08, 10.66], [0.23, 2.36, 11.66], [1.76, 4.72, 12.42], [-3.78, 9.44, 12.42], [-1.01, 15.09, 12.42], [4.53, 8.52, 12.42], [-2.27, 11.8, 13.18], [1.66, 7.11, 14.16], [-2.29, 9.53, 14.96], [-2.33, 14.2, 14.93], [0.48, 0.88, 14.79], [0.46, 3.78, 14.89], [-0.85, 16.48, 15.76], [-2.48, 11.98, 16.65], [-1.43, 14.58, 18.15], [-0.65, 9.64, 18.03], [1.53, 5.9, 17.32], [1.99, 8.73, 17.34], [0.3, 1.96, 17.91], [3.29, 11.81, 6.71], [-1.24, 4.76, 7.62], [4.29, 9.41, 7.62], [1.45, 15.06, 7.35], [-4.09, 8.54, 7.34], [0.39, 11.8, 8.07], [-1.24, 7.08, 9.19], [0.26, 9.46, 9.96], [0.25, 14.15, 9.96], [3.01, 10.36, 9.96], [3.0, 13.24, 9.95], [-3.74, 7.08, 10.66], [0.23, 11.81, 11.66], [1.76, 14.16, 12.42], [1.76, 9.44, 12.42], [-1.01, 5.65, 12.42], [-1.01, 8.52, 12.42], [3.27, 11.81, 13.14], [-3.85, 7.11, 14.22], [3.25, 9.47, 14.91], [-2.34, 4.74, 14.84], [0.42, 10.38, 14.82], [0.45, 13.28, 14.74], [-0.92, 7.11, 15.67], [3.09, 11.88, 16.41], [-0.98, 4.68, 17.53], [4.83, 8.29, 18.29], [1.97, 15.1, 17.38], [-3.36, 8.5, 17.58], [0.54, 12.22, 17.9], [-2.54, 11.82, 31.83], [-2.11, 10.12, 30.16], [-3.82, 10.61, 30.16], [-2.54, 11.82, 28.43], [-2.11, 10.12, 26.73], [-3.82, 10.61, 26.73], [-2.54, 11.82, 24.98], [-2.12, 10.12, 23.23], [-3.81, 10.6, 23.24], [-2.53, 11.82, 21.49], [-2.15, 10.15, 19.73], [-3.83, 10.61, 19.85], [-0.41, 9.64, 31.83], [0.02, 7.94, 30.16], [-1.69, 8.43, 30.16], [-0.41, 9.64, 28.43], [0.02, 7.94, 26.73], [-1.69, 8.43, 26.73], [-0.41, 9.64, 24.98], [0.01, 7.94, 23.18], [-1.68, 8.42, 23.21], [-0.43, 9.6, 21.46], [-0.02, 7.92, 19.62], [-1.7, 8.4, 19.65], [1.72, 7.46, 31.83], [2.15, 5.77, 30.16], [0.44, 6.25, 30.16], [1.72, 7.46, 28.43], [2.15, 5.76, 26.73], [0.44, 6.25, 26.73], [1.72, 7.46, 24.98], [2.13, 5.78, 23.18], [0.45, 6.25, 23.18], [1.71, 7.46, 21.33], [2.23, 5.72, 19.54], [0.41, 6.22, 19.52], [-3.39, 8.91, 31.83], [-2.96, 7.22, 30.16], [0.87, 17.15, 30.16], [-3.39, 8.92, 28.43], [-2.96, 7.22, 26.73], [0.87, 17.15, 26.73], [-3.39, 8.91, 24.98], [-2.97, 7.22, 23.19], [0.88, 17.13, 23.22], [-3.38, 8.91, 21.49], [-2.98, 7.23, 19.66], [0.89, 17.18, 19.76], [-1.26, 6.74, 31.83], [-0.83, 5.04, 30.16], [-2.54, 5.52, 30.16], [-1.26, 6.74, 28.43], [-0.83, 5.04, 26.73], [-2.54, 5.52, 26.73], [-1.26, 6.73, 24.98], [-0.84, 5.04, 23.19], [-2.53, 5.52, 23.19], [-1.25, 6.73, 21.38], [-0.82, 5.02, 19.67], [-2.55, 5.49, 19.58], [0.87, 4.56, 31.83], [1.3, 2.86, 30.16], [-0.41, 3.34, 30.16], [0.87, 4.56, 28.43], [1.3, 2.86, 26.73], [-0.41, 3.34, 26.73], [0.87, 4.55, 24.98], [1.29, 2.87, 23.23], [-0.4, 3.35, 23.22], [0.88, 4.58, 21.4], [1.32, 2.85, 19.82], [-0.42, 3.35, 19.73], [1.3, 15.45, 31.83], [1.72, 13.76, 30.16], [0.02, 14.24, 30.16], [1.3, 15.45, 28.43], [1.72, 13.76, 26.73], [0.02, 14.24, 26.73], [1.3, 15.45, 24.98], [1.72, 13.76, 23.2], [0.03, 14.24, 23.23], [1.3, 15.46, 21.46], [1.71, 13.74, 19.76], [0.03, 14.24, 19.84], [-2.11, 3.83, 31.83], [3.85, 11.58, 30.16], [2.15, 12.06, 30.16], [-2.11, 3.83, 28.43], [3.85, 11.58, 26.73], [2.15, 12.06, 26.73], [-2.11, 3.83, 24.98], [3.84, 11.58, 23.21], [2.16, 12.05, 23.2], [-2.11, 3.84, 21.43], [3.82, 11.58, 19.72], [2.12, 12.05, 19.74], [0.02, 1.65, 31.83], [-5.09, 9.4, 30.16], [4.28, 9.88, 30.16], [0.02, 1.65, 28.43], [-5.09, 9.4, 26.73], [4.28, 9.88, 26.73], [0.02, 1.65, 24.98], [-5.1, 9.4, 23.24], [4.28, 9.88, 23.21], [0.0, 1.67, 21.51], [-5.11, 9.41, 19.9], [4.28, 9.92, 19.73], [0.44, 12.55, 31.83], [0.87, 10.85, 30.16], [-0.83, 11.33, 30.16], [0.44, 12.55, 28.43], [0.87, 10.85, 26.73], [-0.83, 11.33, 26.73], [0.44, 12.54, 24.98], [0.87, 10.85, 23.22], [-0.83, 11.33, 23.23], [0.43, 12.52, 21.5], [0.82, 10.81, 19.72], [-0.87, 11.29, 19.82], [2.57, 10.37, 31.83], [3.0, 8.67, 30.16], [1.3, 9.16, 30.16], [2.57, 10.37, 28.43], [3.0, 8.67, 26.73], [1.3, 9.15, 26.73], [2.57, 10.37, 24.98], [2.99, 8.67, 23.18], [1.3, 9.15, 23.18], [2.55, 10.35, 21.42], [3.0, 8.67, 19.51], [1.23, 9.13, 19.55], [4.7, 8.19, 31.83], [-0.41, 15.94, 30.16], [3.43, 6.98, 30.16], [4.7, 8.19, 28.43], [-0.41, 15.93, 26.73], [3.42, 6.98, 26.73], [4.7, 8.19, 24.98], [-0.41, 15.94, 23.23], [3.43, 6.97, 23.19], [4.69, 8.17, 21.5], [-0.37, 15.94, 19.69], [3.49, 6.95, 19.6], [-1.68, 14.73, 31.83], [-1.26, 13.03, 30.16], [-2.96, 13.51, 30.16], [-1.69, 14.73, 28.43], [-1.26, 13.03, 26.73], [-2.96, 13.51, 26.73], [-1.69, 14.72, 24.98], [-1.27, 13.03, 23.24], [-2.96, 13.51, 23.21], [-1.68, 14.74, 21.48], [-1.25, 13.03, 19.83], [-2.91, 13.46, 19.67]], "largest_force_eV_per_A": 0.05}, "notes_on_the_results": {"warnings": ["The joined cell has rearranged, moving an atom of Ti in TiSb₂ by 1.5 Å, and another search could end elsewhere.", "Alone, the slab of MgB₂ has rearranged, moving an atom of B by 2.0 Å. Its bare levels are that slab's, and the work is measured against it."]}, "run_times": ["structure search with the learned potential PET-MAD and D3 (216 atoms): 601 s on 16 vCPUs (Intel Xeon).", "r²SCAN+rVV10 relaxation of a slab in our DFT code, 7 runs (60 to 216 atoms): 110 to 966 s each on 16 vCPUs (Intel Xeon).", "r²SCAN+rVV10 single point of a slab in our DFT code, 7 runs (60 to 216 atoms): 97 to 906 s each on 16 vCPUs (Intel Xeon)."]}